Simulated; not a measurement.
{"material": "amorphous SiO₂/largely crystalline HfO₂ with an oxide layer of 50% Gd and 50% La", "family": "dipole layers between amorphous silica and largely crystalline hafnia", "design": {"dopant": "La", "codopant": "Gd", "share": 50}, "added_cations_1e14_per_cm2": {"Gd": 3.63, "La": 3.63}, "method": "Learned potentials made this structure. NEP89 quenched the two films, and PET-MAD relaxed them, and then, with every mass set to 25 u, melted the middle of the stack at 5000 K, held it at 3200 K for 4.5 ps, cooled it to 1400 K in 9 ps and then to 100 K, and relaxed it. r²SCAN in VASP at 420 eV (PAW, Γ point, dipole correction) then relaxed it for up to 12 steps, towards 0.12 eV/Å. Atoms tagged 0 stayed where the potentials put them, and those tagged 2 moved as one body. A threshold shift is the vacuum step of a blank, which is the same stack with a layer of HfO₂, less this stack's. The learned potential is poor for open 4f shells, so it melted Y in place of Gd, and only the DFT relaxation tells the two apart. There Gd is trivalent, with its 4f electrons held in the core, so their levels are left out of the gap. Our DFT code has no PAW file of Eu, Gd or Yb with 4f in the core, so VASP calculated these cells. The undoped ones are our DFT code's.", "check_against_measurements": "This method missed its check: for six elements, differences between mean shifts were 0.32 V off, where 0.25 was allowed and predicting no change gives 0.44. That supports a large change's direction, and not its size. The other quantities are unchecked. Measured with Gd alone, in other stacks: about −0.35 V from a cap of unknown dose, though +0.11 V without the gate's silicon overlayer (Caraveo-Frescas et al., Applied Physics Letters, 2012).", "limits": "There is no silicon channel, gate metal or fixed charge, and the layer was put at the interface by hand. The potentials have no explicit long-range electrostatics. PET-MAD's energies favour large dipoles more than r²SCAN's do, so it probably exaggerates differences between layers. The slab's free faces can set its gap. The melt's height is fixed by an assumed volume for each oxide, which the added thickness mostly repeats.", "note": "This is one small glass. Its step scatters from glass to glass by 0.6 to 1.2 V, depending on the layer, so only the mean of many is a prediction. A state's shares are of its weight inside VASP's PAW spheres, and another division would give other shares.", "zero_of_the_shifts": "The blank only adds HfO₂ to HfO₂, which should shift nothing, yet its vacuum step lies 0.26 ± 0.05 V from that of the stack with no layer, for an unknown cause. So the zero of these shifts is unsure by about that much, and those from the blank were mostly more negative than the measured ones.", "threshold_shift_of_all_cells_V": {"mean": -0.617, "standard_error": 0.077, "cells": 128, "mean_from_the_stack_with_no_layer": -0.352}, "r2SCAN": {"vacuum_step_hafnia_less_silica_eV": -0.964, "slab_gap_eV": 4.321, "highest_filled_state_shares": {"O": 0.93, "Si": 0.0, "Hf": 0.06, "Gd": 0.0, "La": 0.01}, "lowest_empty_state_shares": {"O": 0.17, "Si": 0.01, "Hf": 0.51, "Gd": 0.23, "La": 0.07}, "threshold_shift_V": -0.138, "largest_force_left_eV_per_angstrom": 0.238, "dopants": {"Gd": {"effective_coordination_number": 4.69, "oxygen_bond_angstrom": 2.271, "share_of_its_oxygens_on_Si": 0.47, "share_of_its_oxygens_on_Hf": 0.58}, "La": {"effective_coordination_number": 5.8, "oxygen_bond_angstrom": 2.452, "share_of_its_oxygens_on_Si": 0.33, "share_of_its_oxygens_on_Hf": 0.71}}, "Si_O_Si_bridges": 41, "oxygens_on_one_Si": 14, "O_O_bonds": 0}, "structure_from_the_learned_potentials": {"cell_angstrom": [10.5, 10.5, 29.0], "elements": "O Si O Si O O Si Si O Si O Si O O O O Si O O O O Si Si O O O Si O O O O O Si O O O O Si O O O O Si O O Si Si Si O O O Si O O Si O O O O O O Si Si O O O O O Si Si Si Si O O O O O Hf O Hf O Hf O O O O Hf O O O Hf O O O Hf Hf O O O O O Hf O O O Hf O O O O O Hf Hf Hf Hf Hf Hf O O Hf O O O O Hf Hf O Hf O O Hf O Hf O O O O Hf Hf Hf O O O O O O Gd O La O O O Gd La La Gd Gd O O La O O O O", "tags": "11000111100000111010100001100110101010001001010000001100100111111111110012121112111122121221121111122122122212211212212221221212222211112212121111111111111111111111", "positions_angstrom": [[4.432, 0.553, 15.172], [6.413, 1.129, 10.152], [5.775, 4.204, 5.301], [0.482, 7.724, 5.944], [7.397, 4.171, 7.31], [2.71, 3.961, 9.805], [8.607, 9.919, 15.424], [6.225, 5.879, 12.47], [7.11, 2.812, 15.146], [7.151, 4.893, 5.864], [1.87, 5.605, 8.179], [2.647, 4.184, 8.19], [4.549, 8.046, 6.202], [10.038, 4.964, 7.175], [6.986, 2.47, 9.411], [8.984, 4.469, 15.449], [5.78, 6.867, 9.705], [0.224, 9.252, 5.4], [7.163, 7.912, 9.786], [6.677, 8.81, 7.315], [4.812, 1.43, 10.206], [1.114, 0.074, 5.852], [10.056, 5.0, 5.544], [2.691, 8.866, 8.105], [0.391, 0.531, 7.22], [1.247, 5.631, 11.584], [1.807, 4.154, 11.164], [0.072, 7.45, 7.519], [1.223, 1.496, 5.071], [10.17, 6.119, 9.67], [0.246, 0.643, 12.002], [8.544, 4.627, 5.04], [3.01, 8.404, 9.655], [0.797, 4.043, 5.064], [2.095, 1.27, 10.211], [3.434, 2.932, 5.355], [6.773, 10.368, 9.23], [5.918, 7.465, 6.833], [4.088, 4.281, 7.454], [10.306, 6.548, 5.062], [4.717, 5.573, 13.043], [8.363, 1.619, 7.405], [0.286, 5.98, 8.2], [0.547, 3.124, 11.049], [2.669, 10.062, 5.905], [7.453, 4.339, 14.755], [9.507, 0.617, 8.028], [7.537, 9.067, 8.66], [5.611, 6.534, 8.125], [2.092, 7.518, 5.892], [8.942, 9.605, 8.132], [4.738, 3.371, 6.258], [6.999, 0.659, 11.588], [9.953, 1.167, 9.51], [7.131, 2.637, 7.795], [1.788, 3.089, 7.317], [9.929, 7.776, 11.761], [5.706, 2.26, 7.028], [6.842, 6.506, 5.896], [6.8, 7.351, 12.738], [4.281, 7.424, 9.979], [0.537, 1.515, 10.68], [3.717, 4.404, 13.596], [6.128, 5.738, 10.81], [2.778, 3.782, 12.406], [1.641, 7.835, 10.281], [4.461, 7.731, 16.371], [3.5, 9.667, 10.502], [3.495, 0.734, 10.832], [0.452, 6.898, 10.901], [1.808, 2.898, 5.68], [3.081, 8.616, 6.54], [10.38, 1.716, 17.766], [2.017, 9.111, 23.956], [1.333, 4.906, 17.711], [5.517, 9.109, 23.952], [9.626, 6.456, 18.181], [0.17, 8.964, 19.889], [8.802, 5.332, 20.393], [3.768, 2.712, 23.518], [2.217, 9.451, 15.798], [3.839, 0.893, 19.422], [7.325, 4.255, 18.208], [5.825, 7.917, 19.985], [3.77, 4.181, 22.128], [7.27, 4.18, 22.136], [3.721, 4.251, 19.38], [2.026, 6.668, 23.901], [7.642, 1.804, 19.047], [0.267, 4.184, 22.14], [7.267, 2.707, 23.523], [3.626, 0.838, 12.441], [5.378, 0.05, 20.393], [9.017, 6.667, 23.908], [3.883, 7.768, 19.986], [0.486, 1.74, 19.781], [4.384, 4.228, 17.392], [8.77, 8.255, 19.941], [3.555, 9.193, 18.664], [2.021, 3.86, 23.948], [7.271, 1.455, 21.937], [4.095, 9.765, 16.688], [3.776, 6.71, 21.942], [0.26, 1.458, 21.942], [1.535, 7.514, 19.579], [5.52, 5.299, 22.424], [0.265, 9.43, 22.143], [7.27, 6.708, 21.946], [8.589, 8.341, 15.808], [3.766, 9.43, 22.136], [9.015, 3.859, 23.956], [5.343, 6.103, 17.054], [0.291, 5.291, 19.448], [3.769, 7.961, 23.529], [0.946, 0.396, 16.744], [0.267, 7.963, 23.536], [9.017, 5.3, 22.432], [1.844, 0.042, 20.28], [5.519, 1.416, 23.888], [7.268, 7.96, 23.532], [3.766, 1.455, 21.937], [9.538, 0.222, 20.185], [7.27, 9.427, 22.138], [5.519, 6.666, 23.902], [8.747, 6.503, 16.427], [0.266, 2.712, 23.526], [4.594, 3.166, 14.165], [5.518, 0.043, 22.419], [0.27, 6.71, 21.951], [9.015, 9.111, 23.96], [2.016, 0.047, 22.425], [5.515, 3.858, 23.949], [7.513, 6.748, 19.745], [0.175, 6.47, 15.709], [5.036, 2.681, 19.658], [6.987, 6.992, 17.773], [2.016, 1.42, 23.893], [9.016, 0.047, 22.426], [6.916, 3.41, 19.913], [2.021, 5.3, 22.426], [1.618, 2.068, 15.365], [9.014, 1.417, 23.899], [2.801, 0.897, 17.488], [5.612, 5.111, 20.285], [5.234, 0.514, 17.822], [6.753, 5.57, 15.595], [8.111, 8.907, 12.154], [10.158, 10.458, 15.189], [5.942, 1.277, 13.615], [3.901, 6.339, 18.625], [7.814, 10.078, 14.003], [0.401, 9.373, 17.951], [3.736, 2.511, 16.121], [7.182, 10.089, 19.04], [1.747, 0.348, 13.669], [0.833, 4.386, 15.672], [8.289, 2.463, 17.143], [7.2, 4.705, 13.172], [2.12, 5.106, 20.361], [1.742, 7.397, 17.141], [7.947, 0.289, 16.629], [10.16, 3.459, 19.609], [2.463, 2.551, 19.493], [2.793, 4.835, 14.867]]}, "structure_after_r2SCAN": {"cell_angstrom": [10.5, 10.5, 29.0], "elements": "O Si O Si O O Si Si O Si O Si O O O O Si O O O O Si Si O O O Si O O O O O Si O O O O Si O O O O Si O O Si Si Si O O O Si O O Si O O O O O O Si Si O O O O O Si Si Si Si O O O O O Hf O Hf O Hf O O O O Hf O O O Hf O O O Hf Hf O O O O O Hf O O O Hf O O O O O Hf Hf Hf Hf Hf Hf O O Hf O O O O Hf Hf O Hf O O Hf O Hf O O O O Hf Hf Hf O O O O O O Gd O La O O O Gd La La Gd Gd O O La O O O O", "tags": "11000111100000111010100001100110101010001001010000001100100111111111110012121112111122121221121111122122122212211212212221221212222211112212121111111111111111111111", "positions_angstrom": [[4.166, 0.631, 15.085], [6.332, 1.148, 10.12], [5.775, 4.204, 5.301], [0.482, 7.724, 5.944], [7.397, 4.171, 7.31], [2.69, 3.996, 9.814], [8.434, 10.03, 15.412], [6.073, 5.949, 12.464], [6.91, 2.935, 15.183], [7.151, 4.893, 5.864], [1.87, 5.605, 8.179], [2.647, 4.184, 8.19], [4.549, 8.046, 6.202], [10.038, 4.964, 7.175], [6.939, 2.483, 9.401], [8.764, 4.623, 15.463], [5.745, 6.896, 9.7], [0.224, 9.252, 5.4], [7.145, 7.899, 9.766], [6.677, 8.81, 7.315], [4.724, 1.316, 9.968], [1.114, 0.074, 5.852], [10.056, 5.0, 5.544], [2.691, 8.866, 8.105], [0.391, 0.531, 7.22], [1.15, 5.65, 11.583], [1.741, 4.189, 11.15], [0.072, 7.45, 7.519], [1.223, 1.496, 5.071], [10.11, 6.089, 9.643], [0.296, 0.686, 11.979], [8.544, 4.627, 5.04], [2.934, 8.421, 9.671], [0.797, 4.043, 5.064], [2.049, 1.348, 10.091], [3.434, 2.932, 5.355], [6.846, 10.359, 9.309], [5.918, 7.465, 6.833], [4.088, 4.281, 7.454], [10.306, 6.548, 5.062], [4.555, 5.676, 13.021], [8.363, 1.619, 7.405], [0.286, 5.98, 8.2], [0.484, 3.163, 10.994], [2.669, 10.062, 5.905], [7.243, 4.462, 14.776], [9.507, 0.617, 8.028], [7.537, 9.067, 8.66], [5.611, 6.534, 8.125], [2.092, 7.518, 5.892], [8.942, 9.605, 8.132], [4.738, 3.371, 6.258], [6.82, 0.794, 11.615], [9.912, 1.171, 9.509], [7.131, 2.637, 7.795], [1.788, 3.089, 7.317], [9.814, 7.796, 11.697], [5.706, 2.26, 7.028], [6.842, 6.506, 5.896], [6.665, 7.422, 12.705], [4.278, 7.533, 9.96], [0.518, 1.551, 10.645], [3.573, 4.502, 13.608], [6.019, 5.758, 10.813], [2.677, 3.83, 12.418], [1.566, 7.778, 10.214], [4.261, 7.906, 16.354], [3.271, 9.677, 10.6], [3.415, 0.773, 10.746], [0.355, 6.899, 10.877], [1.808, 2.898, 5.68], [3.081, 8.616, 6.54], [10.234, 1.863, 17.744], [1.847, 9.31, 23.9], [1.16, 5.036, 17.696], [5.347, 9.308, 23.896], [9.51, 6.609, 18.138], [-0.062, 9.11, 19.851], [8.655, 5.54, 20.36], [3.598, 2.91, 23.463], [2.022, 9.579, 15.794], [3.647, 1.09, 19.382], [7.202, 4.42, 18.248], [5.636, 8.087, 19.958], [3.6, 4.38, 22.072], [7.099, 4.378, 22.081], [3.542, 4.447, 19.356], [1.856, 6.867, 23.845], [7.429, 1.944, 19.043], [0.097, 4.382, 22.084], [7.096, 2.906, 23.467], [3.62, 1.017, 12.33], [5.18, 0.237, 20.338], [8.846, 6.866, 23.852], [3.686, 7.97, 19.964], [0.332, 1.896, 19.734], [4.236, 4.425, 17.398], [8.553, 8.409, 19.855], [3.429, 9.378, 18.63], [1.851, 4.058, 23.892], [7.101, 1.653, 21.881], [3.873, 9.918, 16.673], [3.605, 6.908, 21.886], [0.089, 1.656, 21.886], [1.397, 7.749, 19.584], [5.35, 5.497, 22.369], [0.095, 9.628, 22.087], [7.1, 6.906, 21.89], [8.41, 8.447, 15.787], [3.596, 9.628, 22.08], [8.845, 4.057, 23.9], [5.139, 6.288, 17.036], [0.101, 5.416, 19.419], [3.598, 8.159, 23.473], [0.74, 0.535, 16.688], [0.097, 8.161, 23.48], [8.847, 5.498, 22.376], [1.692, 0.251, 20.243], [5.348, 1.614, 23.832], [7.097, 8.158, 23.477], [3.596, 1.653, 21.881], [9.371, 0.384, 20.146], [7.099, 9.625, 22.082], [5.348, 6.864, 23.846], [8.573, 6.625, 16.427], [0.096, 2.91, 23.47], [4.459, 3.291, 14.21], [5.348, 0.242, 22.363], [0.099, 6.909, 21.895], [8.845, 9.309, 23.904], [1.846, 0.245, 22.369], [5.344, 4.056, 23.893], [7.287, 6.882, 19.719], [-0.021, 6.59, 15.68], [4.844, 2.882, 19.637], [6.803, 7.121, 17.748], [1.845, 1.618, 23.837], [8.845, 0.245, 22.37], [6.73, 3.547, 19.912], [1.85, 5.498, 22.37], [1.483, 2.161, 15.352], [8.843, 1.615, 23.844], [2.561, 1.0, 17.486], [5.479, 5.303, 20.249], [4.987, 0.798, 17.718], [6.51, 5.685, 15.589], [7.981, 8.988, 12.123], [9.97, 10.58, 15.157], [5.81, 1.386, 13.636], [3.727, 6.524, 18.622], [7.627, 10.168, 13.993], [0.19, 9.524, 17.926], [3.616, 2.63, 16.197], [6.982, 10.225, 19.007], [1.804, 0.47, 13.673], [0.643, 4.485, 15.643], [8.148, 2.62, 17.148], [7.03, 4.783, 13.181], [1.93, 5.293, 20.32], [1.514, 7.548, 17.142], [7.782, 0.391, 16.633], [9.954, 3.595, 19.583], [2.285, 2.746, 19.424], [2.624, 4.966, 14.844]]}, "run_times": ["melt and quench of 2 cells with the learned potential PET-MAD, 64 runs (164 atoms): 2,233 to 5,214 s each on 4 vCPUs (AMD EPYC, Intel Xeon).", "r²SCAN relaxation in VASP, 128 runs (164 atoms): 1,324 to 6,794 s each on 16 vCPUs (AMD EPYC, Intel Xeon).", "HSE06 single point in VASP, 4 runs (164 atoms): 1,535 to 2,508 s each on 16 vCPUs (AMD EPYC)."]}